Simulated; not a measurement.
{"formula": "V3Rh7", "space_group": "C2/m", "property": "orbital make-up of the electronic states", "method": {"name": "r²SCAN, with Löwdin's projections of the states", "program": "our DFT code", "known_error": "In our tests on 61 crystals, our DFT code and VASP agreed within 0.05 eV on a centre and 1 point on a share nine times in ten, but another choice of orbitals often changes a share by 10 to 60% of itself, and typically moves a centre by 0.1 eV, or by 0.3 for an early metal's d and 0.7 for a metal's p."}, "notes": ["Our DFT code projects the states on free atoms' orbitals, made orthogonal by Löwdin's method, and our own script averages over energy, so counts and shares are approximate.", "A shell's centre is the mean energy of the middle 80% of its filled states, over all its element's atoms, and its marks are the means around their 10% and 90% points. Its count includes its share of the bonds, so a formally empty shell has one too.", "Energies are from the Fermi level, and states are counted down to −12 eV, or −17 for V 3d. A shell may have gaps between its marks, so its centre is a mean and needn't be a level. Weight in a distant band can pull a mark far out, and the centre too.", "Densities of states are of both spins, and are converged to about 5%, except beside narrow peaks and in dips. Those at the Fermi level are averaged over about 0.1 eV, so beside a steep edge they take in its tail.", "The rest of the states lies in shells that aren't named, such as most elements' outer s, or in no orbital, as between the atoms. Most metals' empty p shells aren't projected on, so their neighbours' counts and shares take in part of that weight."], "structure": {"cell": {"a": 13.712, "b": 3.784, "c": 5.331, "beta": 102.93}, "sites": [["V", "2a", 0, 0, 0], ["V", "4i", 0.1943, 0, 0.6211], ["Rh", "2c", 0, 0, 0.5], ["Rh", "4i", 0.2037, 0, 0.1199], ["Rh", "4i", 0.3952, 0, 0.6846], ["Rh", "4i", 0.4022, 0, 0.1919]], "relaxed_in": "r²SCAN", "starting_structure": "a calculated one from the Alexandria database"}, "values": {"filled_shells": {"V 3d": {"electrons_per_atom": 3.7, "centre_eV": -2.41, "lower_mark_eV": -5.1, "upper_mark_eV": -0.5}, "Rh 4d": {"electrons_per_atom": 8.2, "centre_eV": -3.25, "lower_mark_eV": -5.3, "upper_mark_eV": -1.0}}, "states_at_the_fermi_level_per_eV_per_atom": 0.74, "mean_states_per_eV_per_atom_in_ranges_from_the_fermi_level": {"−1.5 to 0 eV": 1.0, "−0.3 to 0 eV": 0.7, "0 to 0.3 eV": 0.89, "0 to 1.5 eV": 1.35}, "shares_at_the_fermi_level_percent": {"Rh 4d": 54, "V 3d": 38, "the rest": 8}, "states_at_the_fermi_level_per_eV_per_atom_of_its_element": {"V 3d": 0.93, "Rh 4d": 0.57}}, "ground_state": {"method": "r²SCAN", "program": "our DFT code", "energy_above_hull_meV_per_atom": 24, "magnetic_order": "none"}, "notes_on_the_results": {"notes": ["Within 1.5 eV of the Fermi level the density of states, per eV and atom and averaged over about 0.1 eV, is highest (1.80) at +0.85 eV. Within 1.5 eV of the Fermi level it is lowest (0.68) at −0.25 eV."]}, "run_times": {"this_property": ["Our DFT code, r²SCAN single point with density of states (10 atoms, 700 k-points, 4,212-point k-mesh for the density of states): 86 s on 16 vCPUs (AMD EPYC)."]}}